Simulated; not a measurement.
{"formula": "Mg5CdO6", "space_group": "C2/m", "property": "doping limits", "method": {"name": "r²SCAN supercells of the charged native defects, at one k-point, corrected for their size, and set against HSE06's band edges", "program": "VASP 6.6.1, with our DFT code for the band edges and the permittivity, and pydefect 0.10.1 for the correction", "known_error": "Where two crystals' limits differed by 0.75 eV or more, the one with the lower value had reached the higher measured carrier density in 26 of 26 p-type pairs, mostly against three oxides, and 36 of 47 n-type ones, and in wide gaps the limits can be too hopeful by 0.7 eV or more."}, "notes": ["The limits are from vacancies of Mg, Cd and O; interstitial Mg, Cd and O; the antisites O on Mg, O on Cd, Mg on O and Cd on O. Net charges are in brackets, with any spin. With its electrons paired, each is taken at its usual charges, or, if it has none, at growing charges of both signs, up to one that is too great for it, and beyond 4 only as far as its ions' full charges lead. Unpaired electrons are tried where one of those states has a level for them. A listed state needn't be the defect's stable one anywhere in the gap, and at a high charge may include carriers that the host traps beside it. The supercell has 96 atoms, and its images lie 10.6 Å apart. There, at one mean-value k-point, away from Γ, VASP relaxed 96 defect structures with PBEsol, and then, with r²SCAN, each defect's best at each charge that it held. A relaxation stops, often at its first step in the second functional, once it is predicted to gain under 4 meV more in the first or 8 meV in the second, and that gain is counted. One that runs out of steps may have up to 50 meV left. The size correction (after Kumagai and Oba) uses a static permittivity of 12.3 to 13.0 by axis.", "A limit is the Fermi level at which the first of these native defects costs nothing, and says nothing of whether a dopant dissolves or is shallow.", "The remaining notes are on the crystal's structure and ground state.", "The gap in r²SCAN is typically 20 to 30% too narrow, by our tests."], "caution": "Some of these results are doubtful; see the notes after them.", "values": {"host_band_gap_eV": 4.55, "p_type_limit_above_valence_band_eV": 0.17, "n_type_limit_below_conduction_band_eV": 1.32, "growth_for_these_limits": "the best for each doping"}, "structure": {"cell": {"a": 5.284, "b": 9.145, "c": 5.275, "beta": 109.63}, "sites": [["Mg", "2a", 0, 0, 0], ["Mg", "4g", 0, 0.3331, 0], ["Mg", "4h", 0, 0.1675, 0.5], ["Cd", "2d", 0, 0.5, 0.5], ["O", "4i", 0.2371, 0, 0.7657], ["O", "8j", 0.2373, 0.1761, 0.2434]], "relaxed_in": "r²SCAN", "starting_structure": "a calculated one from the Alexandria database"}, "ground_state": {"method": "r²SCAN", "program": "our DFT code", "energy_above_hull_meV_per_atom": 55, "magnetic_order": "none"}, "notes_on_the_results": {"notes": ["Aligned by the mean electrostatic potential, HSE06's valence-band top lies 0.81 eV below r²SCAN's, and its conduction-band bottom 0.11 eV above r²SCAN's, whose gap is 3.63 eV with the supercell's settings. The chemical potentials are bounded by the crystal's competing phases, calculated in our DFT code with r²SCAN at 0 K, and by O₂ at 1000 K and 1 bar, with free energies from CODATA and the NIST-JANAF tables. Any lower form of its own formula is ignored. These energies put the crystal 55 meV per atom above its competing phases of other formulas, so it is taken as level with them, which narrows the chemical potentials' range or fixes them. No growth is in equilibrium with so unstable a crystal. Its own atoms' chemical potentials are on average 0.06 eV higher than those that are used, and one element's may be many times that, which could shift a limit either way.", "p-type limit: 0.17 eV, counted from the valence-band top into the gap. With the Fermi level there, the O vacancy (2+) costs nothing. This is with chemical potentials, counted from the elements at 0 K, of −4.85 eV for Mg, −1.41 eV for Cd and −1.10 eV for O, in equilibrium with O₂ gas at 1000 K and 1 bar, solid CdO from the Materials Project and solid MgO from the Materials Project.", "In that growth, with the Fermi level at the valence-band top, the formation energies, in the order in which the donors would pin it, are −0.33 eV for the O vacancy (2+), 3.87 eV for Cd on O (4+), 3.92 eV for Mg on O (4+), 4.53 eV for Cd on O (3+, spin 1/2), 3.38 eV for interstitial Mg (2+), 5.49 eV for Mg on O (3+, spin 1/2), 1.90 eV for the O vacancy (+, spin 1/2), 4.95 eV for interstitial Cd (2+), 5.43 eV for Cd on O (2+), 6.51 eV for O on Mg (2+), 7.51 eV for Mg on O (2+), 4.72 eV for O on Cd (+, spin 1/2), 5.25 eV for O on Mg (+, spin 1/2), 7.97 eV for interstitial Mg (+, spin 1/2), 8.66 eV for interstitial Cd (+, spin 1/2) and 9.49 eV for Cd on O (+, spin 1/2). Where a defect costs more at a greater charge, by these energies it never takes that charge with the Fermi level in the gap. Around the O vacancy (2+), its 5 nearest Mg (at first 2.05 to 2.19 Å away) move about 0.2 Å outwards, and its nearest Cd (at first 2.26 Å away) moves by under 0.05 Å on average.", "n-type limit: 1.32 eV, counted from the conduction-band bottom into the gap. With the Fermi level there, the Cd vacancy (2−) costs nothing. This is with chemical potentials, counted from the elements at 0 K, of −3.43 eV for Mg, 0.00 eV for Cd and −2.51 eV for O, in equilibrium with elemental Cd, solid CdO from the Materials Project and solid MgO from the Materials Project.", "In that growth, with the Fermi level at the conduction-band bottom, the formation energies, in the order in which the acceptors would pin it, are −2.63 eV for the Cd vacancy (2−), −2.31 eV for the Mg vacancy (2−), 1.14 eV for O on Mg (4−), 1.48 eV for O on Cd (4−), 1.31 eV for O on Mg (3−, spin 1/2), 1.60 eV for O on Cd (3−, spin 1/2), 1.78 eV for O on Cd (2−), 2.04 eV for O on Mg (2−), 2.46 eV for interstitial O (2−), 2.00 eV for the Mg vacancy (−, spin 1/2), 3.21 eV for interstitial O (−, spin 1/2), 14.83 eV for Cd on O (4−), 13.40 eV for Cd on O (3−, spin 1/2), 4.58 eV for O on Cd (−, spin 1/2), 4.99 eV for O on Mg (−, spin 1/2), 11.65 eV for Cd on O (2−), 13.89 eV for Mg on O (2−), 11.33 eV for Cd on O (−, spin 1/2) and 13.55 eV for Mg on O (−, spin 1/2). Where a defect costs more at a greater charge, by these energies it never takes that charge with the Fermi level in the gap. Around the Cd vacancy (2−), its 6 nearest O (at first 2.26 to 2.28 Å away) move about 0.05 Å outwards.", "HSE06 often falls short in a gap this wide. DD-RSH-CAM, a hybrid whose exact exchange follows the crystal's screening in r²SCAN, puts the band edges 6.2 eV apart, by our DFT code and without spin–orbit coupling. In oxides that is often 0.5 eV or more too wide. With its edges in place of HSE06's, the same defects would give a p-type limit of 1.47 eV and an n-type limit of 1.70 eV. In our tests on four oxides and nitrides, published n-type limits lay within about 0.2 eV of DD-RSH-CAM's, and three p-type ones between the two hybrids'.", "O on Mg (4+), O on Mg (3+) and O on Cd (2+) are left out, since each doesn't hold that charge here, and takes electrons from the valence band or from distant atoms. Mg on O (4−) and Mg on O (3−) are left out, since each doesn't hold that charge here, and gives electrons to the conduction band or to distant atoms. Whether a defect holds a charge was tested only in PBEsol or r²SCAN, so a state that is left out might be held with the Fermi level between r²SCAN's band edge and HSE06's. The p-type limit lies beyond r²SCAN's own band edge, so such a state could pin the Fermi level sooner. A hole or an electron in a wide orbital that is made of a band's own states is taken to move with that band's edge from r²SCAN to HSE06. The formation energies above include that change, which is 0.11 eV for interstitial Mg (+, spin 1/2), 1.62 eV for O on Mg (2+), 0.81 eV for the Mg vacancy (−, spin 1/2) and 0.22 eV for Cd on O (4−)."]}, "run_times": {"this_property": ["Our DFT code, r²SCAN single point (12 atoms, 100 k-points): 6 s on 4 vCPUs (AMD EPYC).", "Our DFT code, HSE06 single point with band energies (12 atoms, 36 k-points, bands at 1 k-point): 17 s on 16 vCPUs (AMD EPYC).", "Our DFT code, r²SCAN single point with band energies (12 atoms, 180 k-points, bands at 4 k-points): 9 s on 4 vCPUs (AMD EPYC).", "Our DFT code, r²SCAN DFPT Γ-point phonons, permittivity and Born charges with their ground state (12 atoms, 100 k-points, further k-points of its own for the field's response): 24 s on 16 vCPUs (AMD EPYC).", "pydefect, finite-size charge corrections, 131 runs: 1 to 3 s each on 4 vCPUs, summing to 5.2 min.", "Our DFT code, r²SCAN DFPT permittivity and Born charges with their ground state (12 atoms, 100 k-points, further k-points of its own for the field's response): 13 s on 16 vCPUs (AMD EPYC).", "Our DFT code, RPA@r²SCAN dielectric matrix at one q-point with its ground state (12 atoms, 5 k-points, 1,078 empty bands, 150 eV screening cutoff): 12 s on 16 vCPUs (AMD EPYC).", "Our DFT code, DD-RSH-CAM single point (12 atoms, 36 k-points): 20 s on 16 vCPUs (AMD EPYC).", "Our DFT code, DD-RSH-CAM's screened stand-in single point with band energies (12 atoms, 36 k-points, bands at 1 k-point): 21 s on 16 vCPUs (AMD EPYC).", "Its runs, timed or not, include those on the perfect crystal, and any on an element, but not those behind its hull of competing phases."]}}